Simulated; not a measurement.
{"formula": "K2MnBr2F2", "space_group": "I4/mmm", "property": "electric field gradients and quadrupole couplings", "method": {"name": "r²SCAN+U (U = 1.7 eV on Mn)", "program": "dft", "known_error": "In our tests on 74 crystals, none a known magnet or with a U, 83 quadrupole couplings lay typically 10% from the measured ones, but small ones can be far off, and in four salts with nearly degenerate d orbitals Fe's Mössbauer splittings were mostly 1.6 to 3 times too large."}, "notes": ["The gradients are for atoms at rest. Vzz is the tensor's principal value of largest size. A coupling is the size of eQVzz/h, for the isotope's tabulated quadrupole moment Q (Stone, IAEA, INDC(NDS)-0833, 2021).", "The gradients are those of the magnetic state, whose order, uneven filling of the orbitals or slight distortion can give a site a gradient or an asymmetry that the structure's symmetry forbids. Where it makes a site's atoms differ, the largest is given. An NQR line leaves out the hyperfine field of that order, which would split it.", "The remaining notes are on the crystal's structure and ground state.", "In our tests on five chlorides and bromides, the gap in r²SCAN with a U was up to 1.5 eV too narrow. We have tested no fluoride, whose gap may be several eV too narrow.", "r²SCAN+U can choose the wrong magnetic order, or give one to a crystal that really has none."], "structure": {"cell": {"a": 4.402, "c": 16.127}, "sites": [["K", "4e", 0, 0, 0.3801], ["Mn", "2a", 0, 0, 0], ["Br", "4e", 0, 0, 0.1645], ["F", "4c", 0, 0.5, 0]], "relaxed_in": "r²SCAN+U (U = 1.7 eV on Mn)", "starting_structure": "a calculated one from the Alexandria database"}, "values": {"sites": {"K": {"Vzz_1e21_V_per_m2": 1.39, "asymmetry": 0.0, "isotope": "39K", "quadrupole_coupling_size_MHz": 2.03, "highest_NQR_line_MHz": 1.01}, "Mn": {"Vzz_1e21_V_per_m2": -0.71, "asymmetry": 0.0, "isotope": "55Mn", "quadrupole_coupling_size_MHz": 5.7, "highest_NQR_line_MHz": 1.71}, "Br": {"Vzz_1e21_V_per_m2": 12.5, "asymmetry": 0.0, "Vzz_axis": "along c (towards a neighbouring Mn)", "isotope": "79Br", "quadrupole_coupling_size_MHz": 93.4, "highest_NQR_line_MHz": 46.7}, "F": {"Vzz_1e21_V_per_m2": 6.86, "asymmetry": 0.24}}}, "ground_state": {"method": "r²SCAN+U", "program": "dft", "energy_above_hull_meV_per_atom": 28, "magnetic_order": "antiferromagnetic"}, "notes_on_the_results": {"notes": ["By Löwdin's projections, Br's p orbital along the axis of Vzz holds 1.85 electrons, and the two across it 1.93 each on average. These counts move charge from anions to cations, so they compare only between sites with like neighbours, and to about 0.03 electron. In our tests an imbalance of under 0.2 electron followed the gradient poorly."]}, "run_times": {"this_property": ["r²SCAN+U single point with electric field gradients (14 atoms, 144 k-points, spin-polarised): 15 s on 16 vCPUs (Intel Xeon).", "r²SCAN+U single point (14 atoms, 144 k-points, spin-polarised): 24 s on 16 vCPUs (Intel Xeon).", "Together these used 10 vCPU-minutes."]}}